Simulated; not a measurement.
{"formula": "Ca2Sb2S5", "space_group": "P2_1/c", "property": "point defect", "of": {"defect": "S vacancy", "site": ["S", "4e", 0.4998, 0.0111, 0.6534]}, "method": {"name": "DD-RSH-CAM supercell at one k-point, with the atoms held where r²SCAN+rVV10 left them after a search in PBEsol, and corrected for its size", "program": "VASP 6.6.1, with our DFT code for the band gap and the permittivities, our DFT code for the step to the valence-band top, and pydefect 0.10.1 for the correction", "known_error": "Seven anion vacancies' levels were 0.2 eV from measured ones on average. Any check of this hybrid's levels against measurement, here or in the notes, used r²SCAN's step from the supercell's highest filled level to the valence-band top. None was repeated with the hybrid's own step, which is used here. That step is calculated in our DFT code, and is taken to be the same in VASP."}, "notes": ["Charges from +2 to 0 were calculated, in a supercell of 72 atoms whose images lie 11.4 Å apart. There, at one mean-value k-point, away from Γ, VASP relaxed nine defect structures with PBEsol, and then, with r²SCAN+rVV10, the best at each charge that the defect held. A relaxation stops, often at its first step in the second functional, once it is predicted to gain under 4 meV more in the first or 8 meV in the second, and that gain is counted. One that runs out of steps may have up to 50 meV left. The size correction (after Kumagai and Oba) uses a static permittivity of 12.1 to 19.0 by axis. Of three sites it is on the one that is lowest at a charge of +2, by 1.23 and 1.41 eV in PBEsol. Its other charges were started only there, and on another site its levels may differ. Of the five sites that S has, only three were calculated.", "The remaining notes are on the crystal's structure and ground state.", "The gap in r²SCAN+rVV10 is typically 20 to 30% too narrow, by our tests."], "caution": "Some of these results are doubtful; see the notes after them.", "structure": {"cell": {"a": 15.04, "b": 5.689, "c": 11.33, "beta": 111.17}, "sites": [["Ca", "4e", 0.1059, 0.2211, 0.3068], ["Ca", "4e", 0.3342, 0.231, 0.1672], ["Sb", "4e", 0.124, 0.7421, 0.5721], ["Sb", "4e", 0.3846, 0.6596, 0.9467], ["S", "4e", 0.0976, 0.7225, 0.2754], ["S", "4e", 0.1209, 0.191, 0.0633], ["S", "4e", 0.2983, 0.7309, 0.1581], ["S", "4e", 0.3044, 0.2206, 0.4033], ["S", "4e", 0.4998, 0.0111, 0.6534]], "relaxed_in": "r²SCAN+rVV10", "starting_structure": "a measured one from the Crystallography Open Database"}, "values": {"host_band_gap_eV": 2.39, "stable_charges": [2, 0], "further_charges_may_be_stable": true, "transition_levels": [{"charges": "+2/0", "above_valence_band_eV": 0.92, "below_conduction_band_eV": 1.47}]}, "ground_state": {"method": "r²SCAN+rVV10", "program": "our DFT code", "energy_above_hull_meV_per_atom": 1, "magnetic_order": "none"}, "notes_on_the_results": {"notes": ["VASP then ran DD-RSH-CAM on three of the defect's structures and on the perfect cell, with the atoms held. Those are the states that were stable in r²SCAN or might become so, and the hybrid hasn't tested any other charge. The valence-band top is the perfect cell's highest level, moved by DD-RSH-CAM's own step from its k-point to the true top, and the gap of 2.4 eV is DD-RSH-CAM's by our DFT code. These values leave out spin–orbit coupling, which narrows the ground state's gap by 0.05 eV. The step from the perfect cell's highest filled level to the valence-band top is 0.38 eV, by two DD-RSH-CAM runs in our DFT code on r²SCAN+rVV10's structures: the perfect supercell at its one k-point, and the crystal's own cell on a k-mesh. Having only one k-point shifts that level, usually downwards through the exact exchange, and counting the step from it cancels that error. DD-RSH-CAM's share of exact exchange falls from 100% at short range to 14% at long range, which is the inverse of the crystal's electronic permittivity, and is half way between at 0.4 Å.", "As the Fermi level rises through the gap, the defect's charge seems to go from +2 to 0. (+2/0) lies 0.92 eV above the valence-band top and 1.47 eV below the conduction-band bottom. It takes more than one electron at once (negative U), and there the charge +1 lies 0.37 eV higher. No negative state was found to be stable in the gap.", "Counting from the valence-band top, the study from r²SCAN+rVV10's energies, in HSE06's gap of 2.1 eV, has (+2/0) at 0.76 eV. That puts (+2/0) 1.39 eV below HSE06's conduction-band bottom.", "At a charge of +2, its 2 nearest Sb (at first 2.54 Å away) move about 0.45 Å outwards, and its 2 nearest Ca (at first 2.94 Å away) move about 0.2 Å outwards. At a charge of 0, its 2 nearest Sb (at first 2.54 Å away) move about 0.35 Å inwards, and its 2 nearest Ca (at first 2.94 Å away) move about 0.2 Å outwards.", "No run was made at a negative charge, since the search stops where PBEsol shows no level of the defect's own for more electrons, so such a state isn't ruled out.", "The study in r²SCAN has these doubts, which the hybrid hasn't tested. With the Fermi level at the conduction-band bottom, Sb on S's site and a distant vacancy of Sb together cost 1.2 eV less, so there this vacancy may turn into such a pair. A separate search, for the crystal's doping limits, found this defect lower, with a formation energy at the valence-band top of 5.19 eV at a charge of −2, though perhaps on another site. So a stable charge or a level may be missing or wrong here."]}, "run_times": {"this_property": ["Our DFT code, r²SCAN DFPT permittivity and Born charges with their ground state (36 atoms, 18 k-points, 240-point k-mesh for the density and further k-points of its own for the field's response): 29 s on one H100 GPU.", "Our DFT code, RPA@r²SCAN dielectric matrix at one q-point with its ground state (36 atoms, 2 k-points, 3,771 empty bands, 100 eV screening cutoff): 8.4 min on 16 vCPUs (Intel Xeon).", "Our DFT code, DD-RSH-CAM single point (36 atoms, 12 k-points): 2.9 min on 32 vCPUs (AMD EPYC).", "Our DFT code, DD-RSH-CAM's screened stand-in single point with band energies (36 atoms, 12 k-points, bands at 2 k-points): 4.9 min on 32 vCPUs (Intel Xeon).", "Our DFT code, r²SCAN single point (36 atoms, 12 k-points): 28 s on 4 vCPUs (AMD EPYC).", "Our DFT code, r²SCAN single point (36 atoms, 48 k-points): 23 s on 16 vCPUs (AMD EPYC).", "Our DFT code, r²SCAN single point with band energies, 6 runs (36 atoms, 12 k-points): from 13 s (bands at 10 k-points) to 52 s (bands at 60 k-points) on 16 vCPUs (AMD EPYC), summing to 2.6 min.", "Our DFT code, HSE06 single point with band energies (36 atoms, 12 k-points, bands at 2 k-points): 3.6 min on 32 vCPUs (Intel Xeon).", "Our DFT code, r²SCAN single point with band energies (36 atoms, 30 k-points, bands at 4 k-points): 25 s on 16 vCPUs (Intel Xeon).", "Our DFT code, r²SCAN DFPT Γ-point phonons, permittivity and Born charges with their ground state (36 atoms, 18 k-points): 92 min on 16 vCPUs (Intel Xeon).", "pydefect, finite-size charge corrections, 10 runs: 2 s each on 4 vCPUs, summing to 20 s.", "Our DFT code, DD-RSH-CAM single point of the perfect supercell for the step to the valence-band top (72 atoms, 1 k-point): 24 s on 16 vCPUs (Intel Xeon).", "Our DFT code, DD-RSH-CAM single point with band edges for the step to the valence-band top (36 atoms, 30 k-points): 1.9 min on 16 vCPUs (Intel Xeon).", "Its runs, timed or not, include those on the perfect crystal, and the semilocal search for the defect's structures."]}}